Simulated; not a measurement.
{"formula": "Sr2Au4Zn3Sn", "space_group": "P-4m2", "property": "Mössbauer parameters", "of": {"nucleus": "119Sn"}, "method": {"name": "r²SCAN", "program": "dft", "known_error": "In our tests its isomer shifts missed 27 measured ones by 0.12 mm/s on average, and its splittings were typically a quarter off, and too large for tin(II)."}, "notes": ["The parameters are for atoms at rest. Velocities are for the γ ray of 23.87 keV. The splitting has the sign of eQVzz, for the excited level's tabulated quadrupole moment Q of −132 mb (Stone, IAEA, INDC(NDS)-0833, 2021).", "The isomer shift is against CaSnO₃ or SnO₂, from the density at the nucleus by a straight line that is fitted to the measured shifts of 27 sites. How well it ranks similar crystals hasn't been tested.", "Spin–orbit coupling is left out, which can move the gradients at and beside Au and Sn. In our tests it moved some heavy elements' by next to nothing, and Bi's in Bi₂Se₃ by over half."], "structure": {"cell": {"a": 4.56, "c": 10.631}, "sites": [["Sr", "2g", 0, 0.5, 0.2402], ["Au", "1a", 0, 0, 0], ["Au", "1b", 0.5, 0.5, 0], ["Au", "2g", 0, 0.5, 0.6423], ["Zn", "1c", 0.5, 0.5, 0.5], ["Zn", "2g", 0, 0.5, 0.8809], ["Sn", "1d", 0, 0, 0.5]], "relaxed_in": "r²SCAN", "starting_structure": "a calculated one from the Alexandria database"}, "values": {"sites": {"Sn": {"isomer_shift_mm_per_s": 1.88, "quadrupole_splitting_mm_per_s": 0.59, "Vzz_1e21_V_per_m2": -7.13, "asymmetry": 0, "Vzz_axis": "along c"}}}, "ground_state": {"method": "r²SCAN", "program": "dft", "energy_above_hull_meV_per_atom": 27, "magnetic_order": "none"}, "notes_on_the_results": {"notes": ["By Löwdin's projections, Sn's valence shell holds 1.53 s and 3.30 p electrons, of which the p orbital along the axis of Vzz holds 1.10 electrons, and the two across it 1.10 each on average. These counts move charge from anions to cations, so they compare only between sites with like neighbours, and to about 0.03 electron. In our tests an imbalance of under 0.2 electron followed the gradient poorly. In a few test crystals an s electron was worth about +3.6 mm/s of shift, and a p electron −0.4."]}, "run_times": {"this_property": ["r²SCAN single point with electric field gradients (10 atoms, 1,800 k-points): 34 s on 16 vCPUs (Intel Xeon).", "r²SCAN single point with electric field gradients (10 atoms, 784 k-points): 49 s on 4 vCPUs (AMD EPYC).", "r²SCAN single point (10 atoms, 384 k-points): 34 s on 4 vCPUs (AMD EPYC).", "Together these used 15 vCPU-minutes."]}}